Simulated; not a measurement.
{"formula": "Fe5ZnGa2", "space_group": "I4/mmm", "property": "optical response and colour of a metal", "method": {"name": "r²SCAN", "program": "dft", "known_error": "In our tests on 21 metals, its reflectance near 633 nm missed the measured one by 4 percentage points in the median, but by 19 to 28 in copper, TiN and AuAl₂, and in an earlier test by 38 in VN."}, "notes": ["The spectrum is that of independent particles, without local fields or spin–orbit coupling. The free electrons' damping isn't calculated, but taken as 0.1 eV. The transitions between bands are smeared by 0.1 eV, and their lifetimes, which would smooth peaks and dips, are left out.", "A reflectance is a flat surface's at normal incidence, and the colour is that of its mirror reflection in daylight. They and ε are means over polarisations. The film is free-standing and has that mean ε, and the sunlight is AM1.5G. The sphere is far smaller than the wavelength, and a value for a range is a mean over photon energy.", "These are the figures of the magnetic order that is given, and can change much with that order. The plasma energy and colour can be far off if the moments are false.", "The lowest plasmon is taken as the first energy at which ε₁ rises through zero with an ε₂ under 2, or under 5 if that zero is sharp. The strongest peak of energy loss can lie far higher. Over 8 eV ε₁ often grazes zero, so the plasmon can be many eV wide, and another zero could have counted. Its energy hasn't been tested against measurement.", "The remaining notes are on the crystal's structure and ground state.", "r²SCAN puts the magnetic metals Cr, Fe and Co too low in energy beside many of their compounds, so one that has been made can seem unstable, most of all where that element is among its competing phases.", "r²SCAN can give a metal moments that are too large, or that the real one lacks, and can choose the wrong order."], "structure": {"cell": {"a": 5.158, "c": 7.492}, "sites": [["Fe", "2a", 0, 0, 0], ["Fe", "8f", 0.25, 0.25, 0.25], ["Zn", "2b", 0, 0, 0.5], ["Ga", "4c", 0, 0.5, 0]], "relaxed_in": "r²SCAN", "starting_structure": "a calculated one from the Alexandria database"}, "values": {"unscreened_plasma_energy_of_free_electrons_eV": 4.75, "polarisation_of_plasmon_and_onset": "none, as they are those of the mean ε", "lowest_plasmon_eV": 17.31, "interband_onset_eV": null, "reflectance_percent": {"450 nm": 53, "550 nm": 57, "633 nm": 59, "650 nm": 59}, "permittivity_at_633_nm": {"ε1": -5.0, "ε2": 20}, "interband_ε2": {"0.5 eV": 73, "0.75 eV": 59, "1 eV": 37, "1.25 eV": 31, "1.5 eV": 23, "2 eV": 19, "3 eV": 10, "5 eV": 7.7}, "plasmonic_quality_−ε1/ε2_at_633_nm": 0.26, "colour_CIELAB": {"L*": 80, "a*": 0, "b*": 4, "C*": 4}, "sunlight_absorbed_by_an_opaque_piece_percent": 37, "daylight_through_a_10_nm_film_percent": 25, "width_of_hyperbolic_range_eV": 0.0, "absorption_of_a_small_sphere_in_water_um2_per_um3": {"400 to 700 nm": 19, "700 to 1350 nm": 4.9}, "mean_interband_ε2_from_800_to_2500_nm": 42}, "ground_state": {"method": "r²SCAN", "program": "dft", "energy_above_hull_meV_per_atom": 23, "magnetic_order": "ferromagnetic"}, "notes_on_the_results": {"notes": ["The mean ε₁ first rises through zero at 4.57 eV, but with an ε₂ of 7.1 that is too damped to count as a plasmon. The lowest zero that is sharp, or has little loss, is the plasmon at 17.31 eV.", "Up to 8 eV, the mean ε₂ of the transitions between bands has a local peak of 8.8 at 5.9 eV. It is already over 1 at 0.3 eV, the lowest energy that is looked at, so no onset is given. A clear window, in which it stays under 1 just above the plasmon, is looked for only where the plasmon lies under 5 eV.", "The absorption of a small sphere of it in water has no strong, clear peak between 0.5 and 5 eV, but rises to 51 μm² per μm³ by 5 eV. The sphere's plasmon needs ε₁ near −3.5 and a small ε₂.", "From 5.86 eV to 6.33 eV, ε₁ is negative for one polarisation and positive for another, and that is the widest of several such stretches. But to count as hyperbolic it has to be larger in size than ε₂ in both, and no such range is 0.05 eV wide. Within that stretch it comes nearest at 5.91 eV, where ε is −0.42 + 9.2i across c and 0.38 + 7.7i along c."]}, "run_times": {"this_property": ["r²SCAN single point with independent-particle optics (8 atoms, 10×10×10 k-mesh, 125 bands, k·p interpolation between the k-points, spin-polarised): 4.0 min on 4 vCPUs (AMD EPYC)."]}}